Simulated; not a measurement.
{"material": "Cu₃Au(111) on SnO₂(110) (rutile structure)", "family": "metal films on oxides and halides", "design": {"metal": "Cu3Au(111)", "substrate": "SnO2(110)"}, "interface": "Cu₃Au(111) on SnO₂(110) (rutile structure)", "metal_structure": "L1₂", "model": "A clean film on a clean face, at 0 K. It is strained to a common cell with at least six of its atoms to a layer, and never to a smaller one or a multiple of that, even where the two lattices match, so it usually meets the face at many different sites. The work of adhesion is the work to part them, or twice the metal's surface energy if that is less. The contact angle follows from it by the Young–Dupré equation.", "method": "r²SCAN+rVV10 with PAW at 450 eV, in the DFT code. The learned potential PET-MAD searched for the face's reconstruction and the film's placing, and DFT relaxed the lowest that it found, with the ceramic's lower half held and the film's outer layers rigid. There is no dipole correction. Each material's crystal and surface energy, and an insulator's band edges, were calculated once beforehand, and aren't among this design's timed runs.", "check_against_measurements": {"summary": "The work of adhesion was compared with published wetting, mostly read at second hand (Harding 1970, Ogino 1973, Li 1992, Gladkikh 2015, and others). Nearly all is of liquid drops, whose works were divided by 0.78, the median ratio of the liquids' measured tensions to the calculated surface energies. On 46 pairs, changes were 0.73 J/m² off, against 0.84 for predicting none, but changes of substrate alone were no better than predicting none, and Fe, Co and Ni on silica came out about 1 J/m² too low. So the least change is supported only for a change of metal. A single contact angle, fitted to all pairs, does better, at 0.60. Pairs that reacted in the laboratory were left out, though some are allowed here, such as Ti on MgO. The angle was not scored, and the height and the barrier are unchecked. Three pairs that were found later, on Y₂O₃ and BaTiO₃, were missed by 0.4 to 0.6 J/m², and leave those figures nearly as they are. Only 16 of the listed crystals were compared, so the rest are unchecked, as are films of Sb, Bi and compounds.", "properties": {"work of adhesion": {"bar": "missed, with an error in a change of 0.73 J/m² where at most 0.45 was allowed, and 73% of signs right where 80% were needed", "least_change_taken_as_resolved": "0.8 J/m²"}}, "failed": {"a work of adhesion's change between two substrates": "an error in a change of 0.68 J/m², against a bar of 0.45 and 0.60 for predicting no change"}}, "warnings": ["To fit the cell, the film is strained by over 7% in one direction, far more than a thick film would hold. The work to part is that strained film's, while the metal's surface energy, which sets the contact angle and caps the work of adhesion, is the unstrained one.", "A barrier below about 1 eV may be no barrier at all, since r²SCAN's Fermi level stops near its own conduction edge, which lies up to 0.8 eV below HSE06's.", "The film is perfectly ordered, and none of its elements is let gather at a face. Its contact angle is only formal."], "caution": "Some of these results are doubtful; see the notes after them.", "work_of_adhesion_J_per_m2": 1.47, "work_to_part_J_per_m2": 1.47, "work_to_part_before_sides_relax_J_per_m2": 2.01, "work_to_part_by_PET_MAD_J_per_m2": 1.03, "given_back_as_sides_relax_J_per_m2": {"film": 0.09, "ceramic": 0.45}, "contact_angle_degrees": 96, "metal_surface_energy_J_per_m2": 1.63, "ceramic_surface_energy_mean_of_both_faces_J_per_m2": 1.61, "first_layer_above_highest_ceramic_atom_angstrom": 1.66, "first_layer_to_nearest_ceramic_atom": {"Au–O": {"least_angstrom": 2.08, "mean_angstrom": 2.77, "film_atoms": 5, "film_atoms_near_the_least": 1, "near_means_within_angstrom": 0.35}, "Au–Sn": {"least_angstrom": 2.85, "mean_angstrom": 3.25, "film_atoms": 5, "film_atoms_near_the_least": 2, "near_means_within_angstrom": 0.35}, "Cu–O": {"least_angstrom": 1.88, "mean_angstrom": 2.63, "film_atoms": 15, "film_atoms_near_the_least": 5, "near_means_within_angstrom": 0.35}, "Cu–Sn": {"least_angstrom": 2.8, "mean_angstrom": 3.28, "film_atoms": 15, "film_atoms_near_the_least": 3, "near_means_within_angstrom": 0.35}}, "in_the_top_angstrom_of_a_cell_of_the_bare_face": "1 O", "area_angstrom2": 128.8, "film_principal_strains": [0.0703, 0.0061], "angle_as_laid_between_film_shortest_in_plane_bond_and_face_shortest_repeat_degrees": 14.7, "k_mesh": [3, 2, 1], "electron_barrier_with_HSE06_edges_eV": -0.16, "ceramic_HSE06_gap_on_its_mesh_eV": 2.92, "barrier_range_over_the_middle_atoms_eV": 0.83, "barrier_definition": "The bulk's HSE06 conduction edge, lined up on the electrostatic potential at the slab's middle atoms, less the slab's r²SCAN+rVV10 Fermi level. The range is the span of those atoms' line-ups. That span is between single sites of a thin, relaxed slab, and isn't the mean's error. In 173 test designs the innermost atoms alone moved the mean by at most about 0.25 eV.", "bulk_HSE06_and_r2SCAN_edges_seconds_on_16_CPUs": 33, "crystals": ["Cu₃Au is indexed in Pm-3m, with a = 3.716 Å, as DFT relaxed it. It started from the Crystallography Open Database's entry 9013496, which PET-MAD relaxed first."], "structure_relaxed_by_PET_MAD": {"cell_angstrom": [[-6.712, 6.395, 0.0], [-6.712, -12.79, 0.0], [0.0, 0.0, 28.402]], "elements": ["O", "O", "O", "O", "O", "O", "Sn", "Sn", "Sn", "Sn", "Sn", "Sn", "Sn", "Sn", "Sn", "Sn", "Sn", "Sn", "O", "O", "O", "O", "O", "O", "O", "O", "O", "O", "O", "O", "O", "O", "O", "O", "O", "O", "O", "O", "O", "O", "O", "O", "Sn", "Sn", "Sn", "Sn", "Sn", "Sn", "Sn", "Sn", "Sn", "Sn", "Sn", "Sn", "O", "O", "O", "O", "O", "O", "O", "O", "O", "O", "O", "O", "O", "O", "O", "O", "O", "O", "O", "O", "O", "O", "O", "O", "Sn", "Sn", "Sn", "Sn", "Sn", "Sn", "Sn", "Sn", "Sn", "Sn", "Sn", "Sn", "O", "O", "O", "O", "O", "O", "O", "O", "O", "O", "O", "O", "O", "O", "O", "O", "O", "O", "Cu", "Cu", "Cu", "Cu", "Cu", "Cu", "Cu", "Cu", "Cu", "Cu", "Cu", "Cu", "Cu", "Cu", "Cu", "Au", "Au", "Au", "Au", "Au", "Cu", "Cu", "Cu", "Cu", "Cu", "Cu", "Cu", "Cu", "Cu", "Cu", "Cu", "Cu", "Cu", "Cu", "Cu", "Au", "Au", "Au", "Au", "Au", "Cu", "Cu", "Cu", "Cu", "Cu", "Cu", "Cu", "Cu", "Cu", "Cu", "Cu", "Cu", "Cu", "Cu", "Cu", "Au", "Au", "Au", "Au", "Au", "Cu", "Cu", "Cu", "Cu", "Cu", "Cu", "Cu", "Cu", "Cu", "Cu", "Cu", "Cu", "Cu", "Cu", "Cu", "Au", "Au", "Au", "Au", "Au"], "positions_angstrom": [[-3.357, 3.197, 5.5], [-10.069, -6.395, 5.5], [-10.069, -3.197, 5.5], [-3.357, -0.0, 5.5], [-3.357, -6.395, 5.5], [-3.357, -3.197, 5.5], [-6.712, -9.592, 6.886], [-6.712, -6.395, 6.886], [-6.712, -3.198, 6.886], [-0.0, -0.0, 6.886], [-6.712, -0.0, 6.886], [-6.712, 3.197, 6.886], [-10.068, -7.994, 6.672], [-10.068, -4.796, 6.672], [-10.068, -1.599, 6.672], [-3.356, 1.599, 6.672], [-3.356, -4.796, 6.672], [-3.356, -1.599, 6.672], [-5.468, 4.796, 6.657], [-12.18, -4.796, 6.657], [-5.468, -7.994, 6.657], [-5.468, 1.598, 6.657], [-5.468, -4.796, 6.657], [-5.468, -1.599, 6.657], [-7.956, -7.994, 6.657], [-7.956, -4.796, 6.657], [-7.956, -1.599, 6.657], [-7.956, -11.191, 6.657], [-7.956, 1.598, 6.657], [-1.244, -1.599, 6.657], [-10.067, -9.592, 8.12], [-10.067, -6.395, 8.12], [-10.067, -3.198, 8.12], [-3.355, -0.0, 8.12], [-10.067, -0.0, 8.12], [-3.355, -3.198, 8.12], [-6.712, -9.592, 8.879], [-6.712, -6.395, 8.879], [-6.712, -3.197, 8.879], [-0.0, -0.0, 8.879], [-6.712, -0.0, 8.879], [-6.712, 3.197, 8.879], [-3.356, 3.197, 10.178], [-10.068, -6.395, 10.178], [-10.068, -3.197, 10.178], [-3.356, 0.0, 10.178], [-3.356, -6.395, 10.178], [-3.356, -3.197, 10.178], [-6.712, -7.994, 10.178], [-6.712, -4.796, 10.178], [-6.712, -1.599, 10.178], [-6.712, -11.191, 10.178], [-6.712, 1.599, 10.178], [-6.712, 4.796, 10.178], [-8.764, -7.994, 10.178], [-8.764, -4.796, 10.178], [-8.764, -1.599, 10.178], [-2.052, 1.599, 10.178], [-8.764, 1.599, 10.178], [-2.052, -1.599, 10.178], [-11.371, -7.994, 10.178], [-11.371, -4.796, 10.178], [-4.66, -7.994, 10.178], [-4.66, 1.599, 10.178], [-4.66, -4.796, 10.178], [-4.66, -1.599, 10.178], [-6.716, -9.589, 11.475], [-6.715, -6.431, 11.554], [-6.709, -3.199, 11.507], [-0.003, 0.01, 11.574], [-6.713, 0.022, 11.535], [-6.706, 3.196, 11.501], [-3.334, 3.198, 12.201], [-10.068, -6.38, 12.246], [-10.13, -3.211, 12.227], [-3.327, -0.015, 12.239], [-3.357, -6.392, 12.218], [-3.305, -3.184, 12.235], [-6.713, -9.594, 13.459], [-6.67, -6.379, 13.647], [-6.7, -3.198, 13.584], [-0.005, 0.003, 13.709], [-6.75, -0.015, 13.616], [-6.683, 3.198, 13.524], [-10.048, -7.983, 13.493], [-10.045, -4.783, 13.548], [-10.059, -1.602, 13.492], [-3.366, 1.582, 13.492], [-3.352, -4.79, 13.51], [-3.363, -1.608, 13.555], [-5.398, 4.79, 13.581], [-12.106, -4.744, 13.671], [-5.41, -8.055, 13.718], [-5.427, 1.583, 13.644], [-5.39, -4.78, 13.438], [-5.403, -1.579, 13.555], [-7.982, -8.014, 13.728], [-8.009, -4.806, 13.541], [-8.02, -1.62, 13.432], [-8.008, -11.142, 13.627], [-8.008, 1.642, 13.679], [-1.308, -1.645, 13.651], [-3.388, 3.196, 14.691], [-10.0, -6.402, 14.885], [-9.968, -3.165, 14.831], [-3.388, 0.015, 14.87], [-3.348, -6.405, 14.778], [-3.443, -3.231, 14.863], [-12.799, 10.134, 16.57], [-14.19, -3.971, 16.65], [-10.157, -0.118, 16.657], [-11.485, 5.083, 16.608], [-15.539, 1.071, 16.639], [-7.849, 1.926, 16.602], [-9.293, 6.964, 16.608], [-12.15, -1.899, 16.58], [-13.429, 3.192, 16.421], [-17.517, -0.584, 16.595], [-12.164, 7.71, 16.635], [-6.742, 6.358, 16.46], [-16.134, 3.734, 16.612], [-10.944, 2.648, 16.598], [-14.763, -1.366, 16.593], [-8.604, 4.42, 16.64], [-10.096, 9.57, 16.783], [-12.937, 0.579, 16.39], [-13.989, 5.785, 16.388], [-11.626, -4.454, 16.639], [-8.217, 5.94, 18.671], [-16.286, -1.688, 18.702], [-12.274, 2.06, 18.596], [-13.646, 7.143, 18.68], [-10.91, -2.966, 18.654], [-10.261, 4.015, 18.654], [-11.612, 9.119, 18.727], [-14.254, 0.187, 18.667], [-8.868, -1.112, 18.595], [-12.971, -4.971, 18.701], [-7.576, 3.362, 18.717], [-8.93, 8.464, 18.724], [-11.624, -0.426, 18.646], [-12.958, 4.626, 18.618], [-17.001, 0.872, 18.689], [-10.926, 6.564, 18.664], [-5.541, 5.29, 18.64], [-14.914, 2.728, 18.626], [-9.583, 1.458, 18.612], [-13.61, -2.385, 18.684], [-9.078, 2.95, 20.756], [-10.421, 8.066, 20.756], [-13.106, -0.887, 20.756], [-14.448, 4.229, 20.756], [-11.763, -6.003, 20.756], [-7.065, 4.868, 20.756], [-15.119, -2.805, 20.756], [-11.092, 1.032, 20.756], [-12.434, 6.147, 20.756], [-16.462, 2.31, 20.756], [-9.75, 5.508, 20.756], [-11.092, 10.624, 20.756], [-13.777, 1.671, 20.756], [-8.407, 0.392, 20.756], [-12.434, -3.445, 20.756], [-13.106, 8.705, 20.756], [-7.736, 7.426, 20.756], [-10.421, -1.526, 20.756], [-11.763, 3.59, 20.756], [-15.79, -0.247, 20.756], [-12.658, 10.198, 22.902], [-14.0, -3.871, 22.902], [-9.973, -0.034, 22.902], [-11.316, 5.082, 22.902], [-15.343, 1.245, 22.902], [-7.96, 1.884, 22.902], [-9.302, 7.0, 22.902], [-11.987, -1.953, 22.902], [-13.329, 3.163, 22.902], [-17.356, -0.674, 22.902], [-11.987, 7.64, 22.902], [-6.618, 6.361, 22.902], [-16.014, 3.803, 22.902], [-10.645, 2.524, 22.902], [-14.672, -1.313, 22.902], [-8.631, 4.442, 22.902], [-9.973, 9.558, 22.902], [-12.658, 0.605, 22.902], [-14.0, 5.721, 22.902], [-11.316, -4.511, 22.902]]}, "structure_relaxed_by_DFT": {"cell_angstrom": [[-6.712, 6.395, 0.0], [-6.712, -12.79, 0.0], [0.0, 0.0, 28.402]], "elements": ["O", "O", "O", "O", "O", "O", "Sn", "Sn", "Sn", "Sn", "Sn", "Sn", "Sn", "Sn", "Sn", "Sn", "Sn", "Sn", "O", "O", "O", "O", "O", "O", "O", "O", "O", "O", "O", "O", "O", "O", "O", "O", "O", "O", "O", "O", "O", "O", "O", "O", "Sn", "Sn", "Sn", "Sn", "Sn", "Sn", "Sn", "Sn", "Sn", "Sn", "Sn", "Sn", "O", "O", "O", "O", "O", "O", "O", "O", "O", "O", "O", "O", "O", "O", "O", "O", "O", "O", "O", "O", "O", "O", "O", "O", "Sn", "Sn", "Sn", "Sn", "Sn", "Sn", "Sn", "Sn", "Sn", "Sn", "Sn", "Sn", "O", "O", "O", "O", "O", "O", "O", "O", "O", "O", "O", "O", "O", "O", "O", "O", "O", "O", "Cu", "Cu", "Cu", "Cu", "Cu", "Cu", "Cu", "Cu", "Cu", "Cu", "Cu", "Cu", "Cu", "Cu", "Cu", "Au", "Au", "Au", "Au", "Au", "Cu", "Cu", "Cu", "Cu", "Cu", "Cu", "Cu", "Cu", "Cu", "Cu", "Cu", "Cu", "Cu", "Cu", "Cu", "Au", "Au", "Au", "Au", "Au", "Cu", "Cu", "Cu", "Cu", "Cu", "Cu", "Cu", "Cu", "Cu", "Cu", "Cu", "Cu", "Cu", "Cu", "Cu", "Au", "Au", "Au", "Au", "Au", "Cu", "Cu", "Cu", "Cu", "Cu", "Cu", "Cu", "Cu", "Cu", "Cu", "Cu", "Cu", "Cu", "Cu", "Cu", "Au", "Au", "Au", "Au", "Au"], "positions_angstrom": [[-3.357, 3.197, 5.5], [-10.069, -6.395, 5.5], [-10.069, -3.197, 5.5], [-3.357, 0.0, 5.5], [-3.357, -6.395, 5.5], [-3.357, -3.197, 5.5], [-6.712, -9.592, 6.886], [-6.712, -6.395, 6.886], [-6.712, -3.198, 6.886], [-0.0, -0.0, 6.886], [-6.712, -0.0, 6.886], [-6.712, 3.197, 6.886], [-10.068, -7.994, 6.672], [-10.068, -4.796, 6.672], [-10.068, -1.599, 6.672], [-3.356, 1.599, 6.672], [-3.356, -4.796, 6.672], [-3.356, -1.599, 6.672], [-5.468, 4.796, 6.657], [-12.18, -4.796, 6.657], [-5.468, -7.994, 6.657], [-5.468, 1.598, 6.657], [-5.468, -4.796, 6.657], [-5.468, -1.599, 6.657], [-7.956, -7.994, 6.657], [-7.956, -4.796, 6.657], [-7.956, -1.599, 6.657], [-7.956, -11.191, 6.657], [-7.956, 1.598, 6.657], [-1.244, -1.599, 6.657], [-10.067, -9.592, 8.12], [-10.067, -6.395, 8.12], [-10.067, -3.198, 8.12], [-3.355, -0.0, 8.12], [-10.067, -0.0, 8.12], [-3.355, -3.198, 8.12], [-6.712, -9.592, 8.879], [-6.712, -6.395, 8.879], [-6.712, -3.197, 8.879], [-0.0, 0.0, 8.879], [-6.712, 0.0, 8.879], [-6.712, 3.197, 8.879], [-3.356, 3.197, 10.178], [-10.068, -6.395, 10.178], [-10.068, -3.197, 10.178], [-3.356, 0.0, 10.178], [-3.356, -6.395, 10.178], [-3.356, -3.197, 10.178], [-6.712, -7.994, 10.178], [-6.712, -4.796, 10.178], [-6.712, -1.599, 10.178], [-6.712, -11.191, 10.178], [-6.712, 1.599, 10.178], [-6.712, 4.796, 10.178], [-8.764, -7.994, 10.178], [-8.764, -4.796, 10.178], [-8.764, -1.599, 10.178], [-2.052, 1.599, 10.178], [-8.764, 1.599, 10.178], [-2.052, -1.599, 10.178], [-11.371, -7.994, 10.178], [-11.371, -4.796, 10.178], [-4.66, -7.994, 10.178], [-4.66, 1.599, 10.178], [-4.66, -4.796, 10.178], [-4.66, -1.599, 10.178], [-6.715, -9.59, 11.489], [-6.718, -6.417, 11.518], [-6.708, -3.197, 11.496], [0.0, 0.006, 11.529], [-6.711, 0.013, 11.502], [-6.702, 3.197, 11.51], [-3.346, 3.197, 12.18], [-10.07, -6.378, 12.224], [-10.112, -3.208, 12.208], [-3.339, -0.02, 12.217], [-3.36, -6.392, 12.198], [-3.326, -3.186, 12.219], [-6.714, -9.598, 13.516], [-6.681, -6.38, 13.615], [-6.703, -3.197, 13.586], [-0.011, 0.002, 13.637], [-6.749, -0.012, 13.579], [-6.695, 3.2, 13.58], [-10.051, -7.98, 13.472], [-10.05, -4.782, 13.531], [-10.06, -1.597, 13.481], [-3.375, 1.576, 13.474], [-3.358, -4.795, 13.5], [-3.368, -1.609, 13.54], [-5.395, 4.809, 13.59], [-12.104, -4.773, 13.617], [-5.405, -8.031, 13.657], [-5.426, 1.574, 13.608], [-5.392, -4.786, 13.45], [-5.406, -1.578, 13.562], [-7.996, -8.001, 13.667], [-8.016, -4.802, 13.544], [-8.023, -1.613, 13.444], [-8.023, -11.17, 13.589], [-8.021, 1.62, 13.629], [-1.318, -1.619, 13.6], [-3.388, 3.196, 14.655], [-9.968, -6.4, 14.864], [-9.991, -3.163, 14.805], [-3.423, 0.012, 14.854], [-3.341, -6.405, 14.76], [-3.434, -3.232, 14.842], [-12.762, 10.134, 16.479], [-14.172, -3.951, 16.535], [-10.226, -0.172, 16.625], [-11.481, 5.08, 16.536], [-15.546, 1.029, 16.578], [-7.804, 1.922, 16.54], [-9.256, 6.956, 16.553], [-12.185, -1.93, 16.507], [-13.436, 3.188, 16.41], [-17.534, -0.607, 16.54], [-12.146, 7.684, 16.553], [-6.746, 6.364, 16.441], [-16.132, 3.736, 16.566], [-10.961, 2.634, 16.551], [-14.734, -1.394, 16.513], [-8.574, 4.405, 16.576], [-10.095, 9.554, 16.734], [-12.928, 0.582, 16.371], [-14.004, 5.762, 16.365], [-11.625, -4.473, 16.586], [-8.228, 5.924, 18.613], [-16.268, -1.669, 18.613], [-12.271, 2.055, 18.553], [-13.64, 7.135, 18.612], [-10.913, -2.966, 18.577], [-10.253, 4.021, 18.57], [-11.632, 9.104, 18.647], [-14.258, 0.163, 18.604], [-8.869, -1.119, 18.539], [-12.976, -4.989, 18.634], [-7.57, 3.346, 18.643], [-8.906, 8.442, 18.632], [-11.648, -0.437, 18.592], [-12.955, 4.619, 18.558], [-17.009, 0.867, 18.61], [-10.923, 6.566, 18.576], [-5.546, 5.27, 18.569], [-14.93, 2.705, 18.558], [-9.575, 1.462, 18.515], [-13.623, -2.413, 18.611], [-9.089, 2.958, 20.662], [-10.431, 8.074, 20.662], [-13.116, -0.878, 20.662], [-14.458, 4.237, 20.662], [-11.774, -5.994, 20.662], [-7.075, 4.877, 20.662], [-15.13, -2.797, 20.662], [-11.102, 1.04, 20.662], [-12.445, 6.156, 20.662], [-16.472, 2.319, 20.662], [-9.76, 5.516, 20.662], [-11.102, 10.632, 20.662], [-13.787, 1.68, 20.662], [-8.418, 0.401, 20.662], [-12.445, -3.436, 20.662], [-13.116, 8.714, 20.663], [-7.746, 7.435, 20.663], [-10.431, -1.518, 20.663], [-11.774, 3.598, 20.663], [-15.801, -0.239, 20.663], [-12.668, 10.206, 22.808], [-14.011, -3.863, 22.808], [-9.984, -0.026, 22.808], [-11.326, 5.09, 22.808], [-15.353, 1.253, 22.808], [-7.97, 1.893, 22.808], [-9.313, 7.009, 22.808], [-11.997, -1.944, 22.808], [-13.34, 3.172, 22.808], [-17.367, -0.665, 22.808], [-11.997, 7.648, 22.808], [-6.628, 6.369, 22.808], [-16.024, 3.811, 22.808], [-10.655, 2.532, 22.808], [-14.682, -1.305, 22.808], [-8.641, 4.451, 22.808], [-9.984, 9.566, 22.808], [-12.668, 0.614, 22.808], [-14.011, 5.73, 22.808], [-11.326, -4.502, 22.808]]}, "notes_on_the_results": {"known_limit": "The work to part is the strained film's, while the metal's surface energy is the unstrained one. The contact angle, the cap on the work of adhesion and any interface energy therefore mix the two, and may be biased where the strain changes the film's area by over 5%, as it does in this cell. The size of that bias wasn't calculated. The size of a negative barrier is unsure. Such a value says only that this method finds no barrier, with r²SCAN+rVV10's Fermi level above even HSE06's bulk conduction edge. Electrons can then enter the ceramic and bend its bands over 1 to 3 nm, so the value depends on the depth at which it's read, which here is the middle of a thin slab. On TiO₂ and titanates, and less so on NaTaO₃ and WO₃, a negative value may come more from the line-up than from bending, as it depends on which atoms place the edge. Which atoms place the edge correctly wasn't established."}, "run_times": ["search of a film's placings with PET-MAD (188 atoms): 228 s on 16 vCPUs (AMD EPYC).", "r²SCAN+rVV10 relaxation of a slab, 5 runs (80 to 188 atoms): 70 to 1,256 s each on 16 vCPUs (AMD EPYC).", "r²SCAN+rVV10 levels of a slab (188 atoms): 334 s on 16 vCPUs (Intel Xeon)."]}